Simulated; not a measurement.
{"series": "Capture at the (-1/-2) level of Ge_Si in silicon, alone and with a neighbouring defect", "what_changes": "the neighbour", "about": "These values are gathered from the members' own records, and the series may have further members that aren't given here. A pair of members is compared in the methods that have both. The methods disagree on it if two put it in opposite orders, each by more than any stated margin, and it's otherwise too close to tell if one is within that margin. Signs are counted likewise. A percentage is null where the mean size is within the margin. Agreement between methods doesn't show that they're right.", "quantities": [{"quantity": "the level above the valence band, in eV", "methods_and_checks": ["DFT, in supercells of 120 to 224 sites, with the screened hybrid HSE06, r²SCAN with 1/ε∞ of exact exchange (DD-r²SCAN), the middle-range hybrid HISS and plain r²SCAN. Each has its own band edges and its own curves, along the line between the two charges' minima. A small v is a vacancy. HSE06's levels passed their lab check, missing 55 measured ones, mostly in Si, Ge and GaN, by 0.13 eV on average (10% of the gap), while HISS's and r²SCAN's failed it. HSE06's differences within a host missed by 0.14 eV, nearly their own mean size, its only three in oxides were about 0.4 eV too shallow, and no gate oxide or silicon nitride was checked."], "members": [{"member": "Ge_Si–v_Si", "note": "Its own record has further notes. It's outside the gap in r²SCAN.", "HSE06": 1.0, "DD-r²SCAN": 1.01, "HISS": 1.35, "r²SCAN": 0.78}, {"member": "Ge_Si–Zn_Si", "note": "Its own record has further notes.", "HSE06": 0.68, "DD-r²SCAN": 0.67, "HISS": 0.86, "r²SCAN": 0.48}], "agreement": {"margin": 0.03, "all methods": {"on_each_member's_sign": {"agree": 2, "disagree": 0}, "on_each_pair's_order": {"agree": 1, "disagree": 0}}, "DD-r²SCAN against HSE06": {"on_each_member's_sign": {"agree": 2, "disagree": 0}, "on_each_pair's_order": {"agree": 1, "disagree": 0}, "mean_difference": 0.0, "mean_absolute_difference_as_percent_of_the_mean_size": 1.2, "mean_absolute_difference_in_changes_between_members_as_percent_of_their_mean_size": 6.3}, "HISS against HSE06": {"on_each_member's_sign": {"agree": 2, "disagree": 0}, "on_each_pair's_order": {"agree": 1, "disagree": 0}, "mean_difference": 0.265, "mean_absolute_difference_as_percent_of_the_mean_size": 31.5, "mean_absolute_difference_in_changes_between_members_as_percent_of_their_mean_size": 53.1}, "r²SCAN against HSE06": {"on_each_member's_sign": {"agree": 2, "disagree": 0}, "on_each_pair's_order": {"agree": 1, "disagree": 0}, "mean_difference": -0.21, "mean_absolute_difference_as_percent_of_the_mean_size": 25.0, "mean_absolute_difference_in_changes_between_members_as_percent_of_their_mean_size": 6.2}}}, {"quantity": "the mean of the two charges' relaxation energies, in eV", "methods_and_checks": ["DFT, in supercells of 120 to 224 sites, with the screened hybrid HSE06, r²SCAN with 1/ε∞ of exact exchange (DD-r²SCAN), the middle-range hybrid HISS and plain r²SCAN. Each has its own band edges and its own curves, along the line between the two charges' minima. A small v is a vacancy. These missed their lab check: 20 in HSE06, mostly in GaN, were too large by 0.17 eV on average (53% of their mean), as an offset and not a factor, though changes within a host were good to 28%."], "members": [{"member": "Ge_Si–v_Si", "note": "Its own record has further notes.", "HSE06": 0.29, "DD-r²SCAN": 0.3, "HISS": 0.37, "r²SCAN": 0.23}, {"member": "Ge_Si–Zn_Si", "note": "Its own record has further notes.", "HSE06": 0.16, "DD-r²SCAN": 0.14, "HISS": 0.21, "r²SCAN": 0.06}], "agreement": {"margin": 0.03, "all methods": {"on_each_member's_sign": {"agree": 2, "disagree": 0}, "on_each_pair's_order": {"agree": 1, "disagree": 0}}, "DD-r²SCAN against HSE06": {"on_each_member's_sign": {"agree": 2, "disagree": 0}, "on_each_pair's_order": {"agree": 1, "disagree": 0}, "mean_difference": -0.005, "mean_absolute_difference_as_percent_of_the_mean_size": 6.7, "mean_absolute_difference_in_changes_between_members_as_percent_of_their_mean_size": 23.1}, "HISS against HSE06": {"on_each_member's_sign": {"agree": 2, "disagree": 0}, "on_each_pair's_order": {"agree": 1, "disagree": 0}, "mean_difference": 0.065, "mean_absolute_difference_as_percent_of_the_mean_size": 28.9, "mean_absolute_difference_in_changes_between_members_as_percent_of_their_mean_size": 23.1}, "r²SCAN against HSE06": {"on_each_member's_sign": {"agree": 2, "disagree": 0}, "on_each_pair's_order": {"agree": 1, "disagree": 0}, "mean_difference": -0.08, "mean_absolute_difference_as_percent_of_the_mean_size": 35.6, "mean_absolute_difference_in_changes_between_members_as_percent_of_their_mean_size": 30.8}}}, {"quantity": "the classical barrier to capturing an electron, in eV, where the level is in the gap and the curves give one under 2.5", "methods_and_checks": ["DFT, in supercells of 120 to 224 sites, with the screened hybrid HSE06, r²SCAN with 1/ε∞ of exact exchange (DD-r²SCAN), the middle-range hybrid HISS and plain r²SCAN. Each has its own band edges and its own curves, along the line between the two charges' minima. A small v is a vacancy. These missed their lab check: half of 16 in HSE06 were 0.12 to 2.3 eV where the measured activation energy is under 0.09, so a high one doesn't show that the real capture is slow."], "members": [{"member": "Ge_Si–v_Si", "note": "Its own record has further notes.", "HSE06": 0.07, "DD-r²SCAN": 0.07}, {"member": "Ge_Si–Zn_Si", "note": "Its own record has further notes.", "HSE06": 0.09, "r²SCAN": 0.09}]}]}